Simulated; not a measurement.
{"formula": "TaNiIrAl", "space_group": "F-43m", "property": "orbital make-up of the electronic states", "method": {"name": "r²SCAN, with Löwdin's projections of the states", "program": "our DFT code", "known_error": "In our tests on 61 crystals, our DFT code and VASP agreed within 0.05 eV on a centre and 1 point on a share nine times in ten, but another choice of orbitals often changes a share by 10 to 60% of itself, and typically moves a centre by 0.1 eV, or by 0.3 for an early metal's d and 0.7 for a metal's p."}, "notes": ["Our DFT code projects the states on free atoms' orbitals, made orthogonal by Löwdin's method, and our own script averages over energy, so counts and shares are approximate.", "A shell's centre is the mean energy of the middle 80% of its filled states, over all its element's atoms, and its marks are the means around their 10% and 90% points. Its count includes its share of the bonds, so a formally empty shell has one too.", "Energies are from the Fermi level, and states are counted down to −12 eV, or −17 for Ta 5d and Al 3p. A shell may have gaps between its marks, so its centre is a mean and needn't be a level. Weight in a distant band can pull a mark far out, and the centre too.", "Densities of states are of both spins, and are converged to about 5%, except beside narrow peaks and in dips. Those at the Fermi level are averaged over about 0.1 eV, so beside a steep edge they take in its tail.", "The rest of the states lies in shells that aren't named, such as most elements' outer s, or in no orbital, as between the atoms. Most metals' empty p shells aren't projected on, so their neighbours' counts and shares take in part of that weight.", "These states are calculated without spin–orbit coupling, which would split Ir 5d and Ta 5d.", "The remaining notes are on the crystal's structure and ground state.", "r²SCAN can give a metal moments that are too large, or that the real one lacks, and can choose the wrong order."], "structure": {"cell": {"a": 6.114}, "sites": [["Ta", "4a", 0, 0, 0], ["Ni", "4c", 0.25, 0.25, 0.25], ["Ir", "4d", 0.75, 0.75, 0.75], ["Al", "4b", 0.5, 0.5, 0.5]], "relaxed_in": "r²SCAN", "starting_structure": "a calculated one from the Alexandria database"}, "values": {"filled_shells": {"Ta 5d": {"electrons_per_atom": 4.0, "centre_eV": -3.72, "lower_mark_eV": -6.4, "upper_mark_eV": -0.7}, "Ni 3d": {"electrons_per_atom": 8.9, "centre_eV": -2.29, "lower_mark_eV": -4.0, "upper_mark_eV": -0.7}, "Ir 5d": {"electrons_per_atom": 8.0, "centre_eV": -4.09, "lower_mark_eV": -5.9, "upper_mark_eV": -1.8}, "Al 3p": {"electrons_per_atom": 2.5, "centre_eV": -4.37, "lower_mark_eV": -7.3, "upper_mark_eV": -1.2}}, "states_at_the_fermi_level_per_eV_per_atom": 0.62, "mean_states_per_eV_per_atom_in_ranges_from_the_fermi_level": {"−1.5 to 0 eV": 0.52, "−0.3 to 0 eV": 0.88, "0 to 0.3 eV": 0.52, "0 to 1.5 eV": 0.53}, "shares_at_the_fermi_level_percent": {"Ni 3d": 44, "Ta 5d": 27, "Ir 5d": 14, "Al 3p": 9, "the rest": 5}, "states_at_the_fermi_level_per_eV_per_atom_of_its_element": {"Ta 5d": 0.68, "Ni 3d": 1.1, "Ir 5d": 0.35, "Al 3p": 0.21}}, "ground_state": {"method": "r²SCAN", "program": "our DFT code", "energy_above_hull_meV_per_atom": 82, "magnetic_order": "ferromagnetic"}, "notes_on_the_results": {"notes": ["Within 1.5 eV of the Fermi level the density of states, per eV and atom and averaged over about 0.1 eV, is highest (1.12) at −0.30 eV. It stays above half of that from −0.47 to +0.03 eV. Within 1.5 eV of the Fermi level it is lowest (0.25) at −1.40 eV."]}, "run_times": {"this_property": ["Our DFT code, r²SCAN single point with density of states (4 atoms, 10×10×10 k-mesh, 19×19×19 k-mesh for the density of states, spin-polarised): 64 s on 4 vCPUs (Intel Xeon)."]}}